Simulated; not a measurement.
{"formula": "YMg11Pt", "space_group": "C2/m", "property": "electric field gradients and quadrupole couplings", "method": {"name": "r²SCAN", "program": "dft", "known_error": "These runs use's own PAW data, which differ from the ground state's."}, "notes": ["The gradients are for atoms at rest. Vzz is the tensor's principal value of largest size. A coupling is the size of eQVzz/h, for the isotope's tabulated quadrupole moment Q (Stone, IAEA, INDC(NDS)-0833, 2021). A site's number counts its element's sites in the structure's order.", "Spin–orbit coupling is left out, which can move the gradients at and beside Pt. In our tests it moved some heavy elements' by next to nothing, and Bi's in Bi₂Se₃ by over half.", "We haven't compared a gradient at Pt with measurement, so the known error doesn't cover it."], "caution": "Some of these results are doubtful; see the notes after them.", "values": {"sites": {"Y": {"Vzz_1e21_V_per_m2": -0.93, "asymmetry": 0.01}, "Mg1": {"Vzz_1e21_V_per_m2": -1.69, "asymmetry": 0.45, "isotope": "25Mg", "quadrupole_coupling_size_MHz": 8.13, "highest_NQR_line_MHz": 2.35}, "Mg2": {"Vzz_1e21_V_per_m2": 0.79, "asymmetry": 0.59, "isotope": "25Mg", "quadrupole_coupling_size_MHz": 3.81, "highest_NQR_line_MHz": 1.08}, "Mg3": {"Vzz_1e21_V_per_m2": -1.17, "asymmetry": 0.88, "isotope": "25Mg", "quadrupole_coupling_size_MHz": 5.62, "highest_NQR_line_MHz": 1.52}, "Mg4": {"Vzz_1e21_V_per_m2": -0.8, "asymmetry": 0.55, "isotope": "25Mg", "quadrupole_coupling_size_MHz": 3.83, "highest_NQR_line_MHz": 1.09}, "Pt": {"Vzz_1e21_V_per_m2": -3.68, "asymmetry": 0.12, "Vzz_axis": "at 42° to its shortest bond (to Mg)"}}}, "structure": {"cell": {"a": 5.677, "b": 14.228, "c": 7.571, "beta": 111.11}, "sites": [["Y", "2a", 0, 0, 0], ["Mg", "2c", 0, 0, 0.5], ["Mg", "4e", 0.25, 0.25, 0], ["Mg", "8j", 0.0962, 0.3983, 0.2184], ["Mg", "8j", 0.1949, 0.1666, 0.3603], ["Pt", "2d", 0, 0.5, 0.5]], "relaxed_in": "r²SCAN", "starting_structure": "a guess, made by putting other elements into a known structure and scaling its cell"}, "ground_state": {"method": "r²SCAN", "program": "dft", "energy_above_hull_meV_per_atom": 36, "magnetic_order": "none"}, "notes_on_the_results": {"notes": ["At Pt, a coarser mesh of k-points changes the gradient by 8%.", "By Löwdin's projections in the DFT code, Pt's d orbitals hold 9.46 electrons, and dxy + dx²−y² − (dxz + dyz)/2 − dz² is +0.01, with z along the axis of Vzz. These counts move charge from anions to cations, so they compare only between sites with like neighbours, and to about 0.03 electron. A positive imbalance makes Vzz more positive, but uneven p orbitals, which aren't counted, often outweigh it.", "The gradient at Pt is what is left of large parts that cancel.", "At Y, Mg1, Mg2, Mg3 and Mg4, a coarser mesh of k-points may change the gradient by up to a quarter, or by 0.04 × 10²¹ V/m² where it is small.", "Where the asymmetry is near 1, Vzz's sign and axis say little."]}, "run_times": {"this_property": ["r²SCAN single point with electric field gradients (13 atoms, 756 k-points): 3.4 min on 4 vCPUs (Intel Xeon).", "r²SCAN single point with electric field gradients on a coarser k-mesh as a check (13 atoms, 375 k-points): 1.7 min on 4 vCPUs (Intel Xeon).", "r²SCAN single point (13 atoms, 375 k-points): 20 s on 16 vCPUs (AMD EPYC).", "Together these used 26 vCPU-minutes."]}}